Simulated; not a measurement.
{"formula": "Ca2CoSbO6", "space_group": "P2_1/c", "property": "Bader charges", "method": {"name": "r²SCAN+U (U = 2.3 eV on Co), with Bader's analysis of the density", "program": "our DFT code", "known_error": "In our tests on over 100 crystals, our DFT code's and VASP's mean charges of an element differed by 0.01 e in the median, and by about 0.3 e at most, in perchlorates, where our DFT code's match a calculation with all the electrons."}, "notes": ["A Bader charge is not an oxidation state: in a salt it's usually smaller, and in an alloy it also counts how the atoms share the space.", "Our own script averages the atoms' charges, and gives any maximum of the density on a bond between two like atoms of a non-metal or metalloid to those atoms.", "The values leave out spin–orbit coupling.", "The remaining notes are on the crystal's structure and ground state.", "In our tests on oxides, the gap in r²SCAN with a U missed measured ones by 0.5 eV on average, and was about as often too wide as too narrow.", "r²SCAN+U can choose the wrong magnetic order, or give one to a crystal that really has none."], "structure": {"cell": {"a": 5.37, "b": 5.547, "c": 9.397, "beta": 124.2}, "sites": [["Ca", "4e", 0.235, 0.0523, 0.749], ["Co", "2a", 0, 0, 0], ["Sb", "2d", 0.5, 0, 0.5], ["O", "4e", 0.1583, 0.2009, 0.4518], ["O", "4e", 0.2465, 0.7035, 0.4534], ["O", "4e", 0.3462, 0.0274, 0.2544]], "relaxed_in": "r²SCAN+U (U = 2.3 eV on Co)", "starting_structure": "a calculated one from the Alexandria database"}, "values": {"mean_charges_e": {"Ca": 1.61, "Co": 1.78, "Sb": 3.03, "O": -1.34}, "mean_basin_volumes_Å3": {"Ca": 11.3, "Co": 7.6, "Sb": 8.8, "O": 12.8}}, "ground_state": {"method": "r²SCAN+U", "program": "our DFT code", "energy_above_hull_meV_per_atom": 39, "magnetic_order": "antiferromagnetic", "kind_of_order_is_decided_in_this_method": false}, "run_times": {"this_property": ["Our DFT code, r²SCAN+U single point with Bader charges (40 atoms, 96 k-points, spin-polarised): 2.7 min on 16 vCPUs (AMD EPYC)."]}}